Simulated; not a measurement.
{"property": "core-level binding energies and their shifts (XPS)", "surface": "bare Ge(100), with buckled dimers (p(2×2))", "species": "SiHCl3 (trichlorosilane), after a reaction on the surface. It is split into Cl2HSi (bonded to the surface's Ge) and Cl (bonded to the surface's Ge). Within the adsorbate 1 Si–Cl bond opened.", "structure_from": "r²SCAN+rVV10 in our DFT code relaxed it, after a search with a learned potential. That search was for the whole adsorbate and met this product on the way, so other products may lie lower, and the barrier to it wasn't calculated. In that functional it lies at -1.64 eV from the clean slab and the free adsorbate.", "series": ["Core levels of the products of the adsorption of the chlorosilanes on bare Ge(100), with buckled dimers (p(2×2)), changing the number of Cl", "Core levels of the products of the adsorption of SiHCl3 on the bare (100) faces of group IV, changing the crystal", "Core levels of the products of the adsorption of SiHCl3 on Ge(100), changing how the surface is ended"], "slab": "The slab was cut from the bulk crystal, with 7 atomic layers and an H-capped back. The lowest 2 layers and their H are held. Here its cell has 56 Ge, 17 H, Si and 3 Cl in all, on 1.28 nm², which makes 0.78 of the added species per nm². The p(2×2) buckling stands in for the real face's closely related c(4×2).", "definition": "A binding energy is the energy that takes one electron out of that atom's core shell, with the other electrons relaxed and the nuclei held, as in the main line of an X-ray photoelectron spectrum (XPS). It counts from the clean face's vacuum level, with the substrate's own lines held where they are on the clean face, as spectra are aligned in practice. A measured spectrum counts from the sample's Fermi level, and so lies several eV lower, so it's the distances between the lines here, the substrate's included, that compare with one. A shift is this line less the other, so that a positive one is a higher binding energy. Its initial-state part is the change in the depth of the shell's Kohn–Sham level without a hole, and its final-state part is the rest, which is negative where the hole is better screened. Satellites, multiplets and vibrations are left out.", "method": "Plane-wave PAW DFT in VASP 6.6.1, in r²SCAN, HSE06 and PBEsol, all on that one structure, with a cutoff of 450 eV, real-space projectors, Gaussian smearing of 0.05 eV, a shifted 2×2 mesh, and the Coulomb kernel cut off across the vacuum. The PAW files are Ge_d, H, Si_GW and Cl_GW. Each energy is the difference of two self-consistent total energies, with and without the hole (ΔSCF). The hole is spherical and has no spin, and the rest of the core is frozen. The runs have no spin. The electron leaves the slab. Our own classical correction turns the thin slab, with a hole in every cell, into a thick solid with one hole. It treats the hole as a charge in a layered dielectric (after Komsa and Pasquarello, Phys. Rev. Lett. 110, 095505, 2013), whose permittivity is the slab's own answer to a field in r²SCAN. With a hole the bands' fillings are held, with few or no empty bands, so VASP's warnings of too few bands and of their order are expected. The energy is minimised until a step gains under 3 meV, or for at most 16 steps (twice, if those still gain over 30), in PBEsol from the ground state's orbitals, and then in each other functional from the last one's. That aims at the state which grows out of the ground state, though where the hole pulls an empty level down, electrons can drift into it. Ge's 3d shell is in the valence, so a hole in its 3p shell stands in for one in 3d. HSE06 took one point of that mesh, plus r²SCAN's change from there to the whole mesh. Charges are Bader's, from critic2, and count the hole's own. They're only a rough guide to a shift, since a hole makes its atom's basin swell, and the border between two atoms of one element moves easily. So a species' gain of Bader electrons overstates what the hole draws from the slab, most of all where its atom is bonded to the surface. A bond here is a distance within about 0.4 Å of the sum of two covalent radii. For H that is 0.3 Å, so a line's fragment may be named without an H that bridges to the surface.", "scale": "The calculation gives only differences, so each functional is made to match one measured line of each element, which no shift depends on: Si 2p3/2 at 107.1 eV in SiH4 gas (our estimate from the 107.3 eV that Ozaki et al., 2016 give for Si 2p, which we take for the doublet's centre); Cl 2p3/2 at 207.39 eV in HCl gas (as given by Beach, 1985); Ge 3d5/2 at 36.85 eV in GeH4 gas (our estimate from the unresolved doublet's 36.9 eV in Perry and Jolly, 1973, on a later calibration).", "known_errors": "Our lab check was on bare and ended faces of Si, Ge, diamond and SiC, small organic molecules on Si and Ge, and bare III–V faces. r²SCAN missed 31 measured shifts between two lines of one element in one sample by 0.12 eV on average, or 25% of their mean size (HSE06 by 0.12 eV and PBEsol by 0.14 eV), and by 0.6 at most, and had the right sign in 24 of the 25 of 0.2 eV or more. It missed 6 distances between lines of unlike elements by 0.17 eV on average, or 0.06% (HSE06 by 0.16 eV and PBEsol by 0.24 eV), and by 0.3 at most. In a change of those from one species or surface to another it missed by 0.23 eV, or 25% of the changes' mean size. That met our own marks. It had no case like this one, with such a species on this sort of substrate, so these values' errors may be larger. On the molecules by which we chose the PAW files, r²SCAN's shifts differed on average from those of all-electron PySCF, whose whole core relaxes, by 0.18 eV for Si (7%; 6 molecules; 0.11 eV in the final-state part alone), 0.09 eV for Cl (3%; 7 molecules; 0.03 eV in the final-state part alone) and 0.04 eV for Ge (1%; 5 molecules; 0.10 eV in the final-state part alone). In tests on a few insulators and semiconductors, a line moved by 0.03 eV on average and 0.16 at most with the holes twice as far apart, at the same coverage (21 holes, in PBEsol); by 0.03 eV on average and 0.10 at most with a thicker slab (9 holes, in PBEsol); by 0.01 eV on average and 0.08 at most with a finer k-mesh (15 holes, in PBEsol); by 0.03 eV on average and 0.13 at most with a cutoff of 600 eV and exact projectors (9 holes, in r²SCAN). No shift of a surface species from a free molecule was checked against measurements, and such a one also has the error of the face's vacuum level. The lines are for this coverage, and include the field of the species in the other cells. In three PBEsol tests outside metals, a quarter of the coverage moved a line by 0.14 to 0.37 eV, or 14 to 27% of the species' change to the vacuum level. A line also depends on its structure: bonds 0.02 Å shorter moved one molecule's Hf 4f by 0.22 eV.", "substrate": {"about": "Its own lines are of a hole on one atom near the clean slab's middle, which is only 4 Å under its outermost atoms, moved by their initial-state shifts to the mean of that element's atoms there.", "binding_energy_eV": {"Ge 3d5/2": {"r²SCAN": 33.8, "HSE06": 33.82, "PBEsol": 33.82}}, "standard_deviation_of_those_atoms'_levels_in_r²SCAN_eV": {"Ge": 0.07}, "electronic_permittivity_in_the_slab's_middle_in_r²SCAN": 16.4, "change_of_the_vacuum_level_from_the_clean_face's_in_r²SCAN_eV": 0.29}, "lines": [{"line": "Si 2p3/2", "atom": "Si1", "which_is": "Si in Cl2HSi, bonded to H and 2 Cl, and to Ge of the surface", "atoms_like_it_with_itself": 1, "bond_lengths_ang": {"H": [1.48], "Cl": [2.06, 2.07], "surface Ge": [2.36]}, "height_over_the_clean_face's_outermost_heavy_atom_ang": 1.7, "binding_energy_eV": {"r²SCAN": 106.49, "HSE06": 106.52, "PBEsol": 106.34}, "shifts": [{"from": "free SiHCl3's Si bonded to H and 3 Cl", "eV": {"r²SCAN": -3.06, "HSE06": -3.08, "PBEsol": -3.04}, "initial-state_part_in_r²SCAN_eV": -0.76, "final-state_part_in_r²SCAN_eV": -2.3}], "in_r²SCAN": {"bader_charge_without_and_with_the_hole_e": [2.13, 1.39], "species'_gain_of_bader_electrons_with_the_hole": 0.7, "correction_for_the_hole's_images_already_included_eV": 2.55}}, {"line": "Cl 2p3/2", "atom": "Cl2", "which_is": "Cl, bonded to Ge of the surface", "atoms_like_it_with_itself": 1, "bond_lengths_ang": {"surface Ge": [2.2]}, "height_over_the_clean_face's_outermost_heavy_atom_ang": 1.6, "binding_energy_eV": {"r²SCAN": 203.14, "HSE06": 203.09, "PBEsol": 203.11}, "shifts": [{"from": "free SiHCl3's Cl bonded to Si", "eV": {"r²SCAN": -3.47, "HSE06": -3.51, "PBEsol": -3.48}, "initial-state_part_in_r²SCAN_eV": -1.02, "final-state_part_in_r²SCAN_eV": -2.45}], "in_r²SCAN": {"bader_charge_without_and_with_the_hole_e": [-0.57, 0.07], "species'_gain_of_bader_electrons_with_the_hole": 0.29, "correction_for_the_hole's_images_already_included_eV": 2.49}}, {"line": "Cl 2p3/2", "atom": "Cl3", "which_is": "Cl in Cl2HSi, bonded to Si", "atoms_like_it_with_itself": 2, "bond_lengths_ang": {"Si": [2.07]}, "height_over_the_clean_face's_outermost_heavy_atom_ang": 1.5, "binding_energy_eV": {"r²SCAN": 204.51, "HSE06": 204.47, "PBEsol": 204.41}, "shifts": [{"from": "free SiHCl3's Cl bonded to Si", "eV": {"r²SCAN": -2.09, "HSE06": -2.13, "PBEsol": -2.18}, "initial-state_part_in_r²SCAN_eV": -0.16, "final-state_part_in_r²SCAN_eV": -1.93}], "in_r²SCAN": {"bader_charge_without_and_with_the_hole_e": [-0.76, -0.02], "species'_gain_of_bader_electrons_with_the_hole": 0.34, "correction_for_the_hole's_images_already_included_eV": 2.6}}, {"line": "Ge 3d5/2", "atom": "Ge4", "which_is": "surface Ge bonded to 3 Ge, and to Cl of the species", "atoms_like_it_with_itself": 1, "bond_lengths_ang": {"Ge": [2.46, 2.47, 2.51], "species Cl": [2.2]}, "height_over_the_clean_face's_outermost_heavy_atom_ang": -0.5, "binding_energy_eV": {"r²SCAN": 34.29, "HSE06": 34.35, "PBEsol": 34.27}, "shifts": [{"from": "the substrate's own line", "eV": {"r²SCAN": 0.49, "HSE06": 0.53, "PBEsol": 0.44}, "initial-state_part_in_r²SCAN_eV": 0.28, "final-state_part_in_r²SCAN_eV": 0.21}], "in_r²SCAN": {"bader_charge_without_and_with_the_hole_e": [0.44, 0.18], "correction_for_the_hole's_images_already_included_eV": 2.27}}, {"line": "Ge 3d5/2", "atom": "Ge5", "which_is": "surface Ge bonded to 3 Ge, and to Si of the species", "atoms_like_it_with_itself": 1, "bond_lengths_ang": {"Ge": [2.45, 2.45, 2.51], "species Si": [2.36]}, "height_over_the_clean_face's_outermost_heavy_atom_ang": -0.5, "binding_energy_eV": {"r²SCAN": 33.9, "HSE06": 33.96, "PBEsol": 33.91}, "shifts": [{"from": "the substrate's own line", "eV": {"r²SCAN": 0.1, "HSE06": 0.14, "PBEsol": 0.09}, "initial-state_part_in_r²SCAN_eV": 0.0, "final-state_part_in_r²SCAN_eV": 0.1}], "in_r²SCAN": {"bader_charge_without_and_with_the_hole_e": [-0.08, -0.59], "correction_for_the_hole's_images_already_included_eV": 2.28}}], "agreement_of_the_functionals": {"shifts_whose_sign_they_agree_on": 4, "shifts_whose_sign_they_disagree_on": 0, "other_shifts_within_0.1_eV_of_zero_in_one_or_more": 1, "their_mean_span": "0.06 eV, or 3% of the shifts' mean size"}, "clean_face's_top_atoms'_binding_energies_in_r²SCAN_eV": ["Ge bonded to 3 Ge, 0.0 Å deep: 33.29", "Ge bonded to 4 Ge, 1.6 Å deep: 33.65", "Ge bonded to 3 Ge, 0.8 Å deep: 33.86"], "structure": {"about": "In Å, with z along the outward normal. The atoms with lines are numbered, and the rest of the species and the slab's nearest atoms follow.", "cell_ang": [[11.313, 0.0, 0.0], [0.0, 11.313, 0.0], [0.0, 0.0, 23.0]], "atoms": ["Si1 0.00 0.00 0.00", "Cl2 -2.65 3.05 -0.09", "Cl3 1.67 -1.21 -0.13", "Ge4 -2.22 2.64 -2.21", "Ge5 -0.45 0.87 -2.15", "H 0.25 0.96 1.09", "Cl -1.60 -1.17 0.57", "Ge -1.35 -1.03 -3.41", "Ge 1.48 1.77 -3.35", "Ge -4.14 1.55 -3.30", "Ge -1.12 4.56 -3.29", "Ge -3.45 -1.82 -2.44"]}, "run_times": ["the ground state of a slab in VASP, in PBEsol and then r²SCAN, with its answer to a field (77 atoms): 1,240 s on 16 vCPUs (AMD EPYC).", "the ground state of a slab in VASP, in PBEsol and then r²SCAN and then HSE06 (77 atoms): 2,441 s on 16 vCPUs (Intel Xeon).", "a core hole of a slab in VASP, in PBEsol and then r²SCAN, 5 runs (77 atoms): 521 to 747 s each on 16 vCPUs (AMD EPYC, Intel Xeon).", "a core hole of a slab in VASP, in PBEsol and then r²SCAN and then HSE06, 5 runs (77 atoms): 1,368 to 1,988 s each on 16 vCPUs (AMD EPYC)."]}